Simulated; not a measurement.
{"formula": "Pd6Cu3In", "space_group": "P2_1/m", "property": "electric field gradients and quadrupole couplings", "method": {"name": "r²SCAN", "program": "our DFT code", "known_error": "In our tests on 74 crystals, 83 quadrupole couplings of various elements lay typically 10% from the measured ones, and within 25% four times in five, though small ones can be far off."}, "notes": ["The gradients are for atoms at rest. Vzz is the tensor's principal value of largest size. A coupling is the size of eQVzz/h, for the isotope's tabulated quadrupole moment Q (Stone, IAEA, INDC(NDS)-0833, 2021). A site's number counts its element's sites in the structure's order.", "Spin–orbit coupling is left out, which can move the gradients at and beside In. In our tests it moved some heavy elements' by next to nothing, and Bi's in Bi₂Se₃ by over half."], "caution": "Some of these results are doubtful; see the notes after them.", "values": {"sites": {"Pd1": {"Vzz_1e21_V_per_m2": 0.77, "asymmetry": 0.9, "isotope": "105Pd", "quadrupole_coupling_size_MHz": 12.3, "highest_NQR_line_MHz": 3.31}, "Pd2": {"Vzz_1e21_V_per_m2": -3.64, "asymmetry": 0.66, "isotope": "105Pd", "quadrupole_coupling_size_MHz": 58.1, "highest_NQR_line_MHz": 16.2}, "Pd3": {"Vzz_1e21_V_per_m2": -1.45, "asymmetry": 0.34, "isotope": "105Pd", "quadrupole_coupling_size_MHz": 23.1, "highest_NQR_line_MHz": 6.78}, "Pd4": {"Vzz_1e21_V_per_m2": -2.13, "asymmetry": 1.0, "isotope": "105Pd", "quadrupole_coupling_size_MHz": 33.9, "highest_NQR_line_MHz": 8.98}, "Pd5": {"Vzz_1e21_V_per_m2": -3.12, "asymmetry": 0.87, "isotope": "105Pd", "quadrupole_coupling_size_MHz": 49.8, "highest_NQR_line_MHz": 13.5}, "Pd6": {"Vzz_1e21_V_per_m2": -2.4, "asymmetry": 0.99, "isotope": "105Pd", "quadrupole_coupling_size_MHz": 38.3, "highest_NQR_line_MHz": 10.1}, "Cu1": {"Vzz_1e21_V_per_m2": 0.31, "asymmetry": 0.15, "Vzz_axis": "at 55° to its shortest bond (to Pd)", "isotope": "63Cu", "quadrupole_coupling_size_MHz": 1.64, "highest_NQR_line_MHz": 0.822}, "Cu2": {"Vzz_1e21_V_per_m2": 0.31, "asymmetry": 0.51, "Vzz_axis": "towards a neighbouring Pd", "isotope": "63Cu", "quadrupole_coupling_size_MHz": 1.64, "highest_NQR_line_MHz": 0.855}, "Cu3": {"Vzz_1e21_V_per_m2": -0.6, "asymmetry": 0.7, "Vzz_axis": "along b", "isotope": "63Cu", "quadrupole_coupling_size_MHz": 3.17, "highest_NQR_line_MHz": 1.71}, "In": {"Vzz_1e21_V_per_m2": 0.99, "asymmetry": 0.15, "isotope": "115In", "quadrupole_coupling_size_MHz": 18.4, "highest_NQR_line_MHz": 3.07}}}, "structure": {"cell": {"a": 7.612, "b": 4.266, "c": 9.121, "beta": 103.45}, "sites": [["Pd", "2e", 0.0406, 0.25, 0.3969], ["Pd", "2e", 0.2393, 0.25, 0.9791], ["Pd", "2e", 0.3436, 0.25, 0.2907], ["Pd", "2e", 0.4373, 0.25, 0.5876], ["Pd", "2e", 0.6707, 0.25, 0.2091], ["Pd", "2e", 0.8769, 0.25, 0.8032], ["Cu", "2e", 0.1479, 0.25, 0.684], ["Cu", "2e", 0.7541, 0.25, 0.5104], ["Cu", "2e", 0.9582, 0.25, 0.0985], ["In", "2e", 0.5614, 0.25, 0.886]], "relaxed_in": "r²SCAN", "starting_structure": "a calculated one from the Alexandria database"}, "ground_state": {"method": "r²SCAN", "program": "our DFT code", "energy_above_hull_meV_per_atom": 38, "magnetic_order": "none"}, "notes_on_the_results": {"notes": ["At Cu1, a coarser mesh of k-points changes the gradient by 18%.", "At Cu2, a coarser mesh of k-points changes the gradient by 14%.", "At Cu3, a coarser mesh of k-points changes the gradient by 11%.", "By Löwdin's projections, Cu1's d orbitals hold 9.77 electrons, and dxy + dx²−y² − (dxz + dyz)/2 − dz² is 0.00, with z along the axis of Vzz; Cu2's d orbitals hold 9.77 electrons, and dxy + dx²−y² − (dxz + dyz)/2 − dz² is 0.00, with z along the axis of Vzz; Cu3's d orbitals hold 9.77 electrons, and dxy + dx²−y² − (dxz + dyz)/2 − dz² is 0.00, with z along the axis of Vzz. These counts move charge from anions to cations, so they compare only between sites with like neighbours, and to about 0.03 electron. A positive imbalance makes Vzz more positive, but uneven p orbitals, which aren't counted, often outweigh it.", "The gradient at Pd1, Pd2, Pd3, Pd4, Pd5 and Pd6 is what is left of large parts that cancel. In our repeats of gradients over 0.3 × 10²¹ V/m² that passed our other checks, our DFT code's and VASP's sizes differed by over a quarter at 3 of 36 sites of Pd and 12 of 55 of Pt.", "At Pd1, Pd2, Pd3, Pd4, Pd5, Pd6 and In, a coarser mesh of k-points may change the gradient by up to a quarter, or by 0.04 × 10²¹ V/m² where it is small.", "Where the asymmetry is near 1, Vzz's sign and axis say little."]}, "run_times": {"this_property": ["Our DFT code, r²SCAN single point with electric field gradients, 2 runs (20 atoms): 75 s (320 k-points) and 1.9 min (672 k-points) on 16 vCPUs (Intel Xeon).", "Our DFT code, r²SCAN single point (20 atoms, 320 k-points): 2.8 min on 16 vCPUs (Intel Xeon).", "Together these used 94 vCPU-minutes."]}}